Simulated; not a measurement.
{"formula": "Tl4SeS2", "space_group": "Cmcm", "property": "relaxed structure and formation energy", "method": {"name": "r²SCAN+rVV10", "program": "our DFT code"}, "notes": ["A learned potential took the relaxation's first steps, and DFT finished it. No distortion of lower symmetry was looked for, except any that an order of spins or orbitals brings, so the crystal may be unstable against one.", "The values with spin–orbit coupling rest on a further run, with no atom moved. All the others leave it out. In our tests on six compounds, our DFT code and VASP differed by 0.01 eV per atom on average in the coupling's effect on the formation energy.", "The hull is built from a list of measured and predicted phases of these elements, in the same method. Most of those were relaxed by a learned potential and then loosely by DFT, which in a few left the potential's cell as it was.", "Without spin–orbit coupling, which lowers free atoms of Tl, Pb, Bi and Po, the cohesive energy is too high.", "A label such as Tl1 counts that element's sites, in the structure's order.", "The formation energy is relative to hcp Tl, trigonal Se and orthorhombic S₈.", "Our list of phases has no other structure of this formula, so none was compared."], "caution": "Some of these results are doubtful; see the notes after them.", "values": {"formation_energy_eV_per_atom": -0.361, "energy_above_hull_meV_per_atom": 19, "cohesive_energy_eV_per_atom": 2.97, "band_gap_eV": 0.0, "states_at_fermi_level_per_eV_per_atom": 0.02, "unenhanced_sommerfeld_coefficient_mJ_per_K2_per_mol_of_atoms": 0.05, "density_g_per_cm3": 7.77, "volume_Å3_per_atom": 29.32, "magnetic_order": "none", "formation_energy_with_spin_orbit_eV_per_atom": -0.303, "band_gap_with_spin_orbit_eV": 0.0, "states_at_fermi_level_with_spin_orbit_per_eV_per_atom": 0.02, "dimensions_of_bonding": 3, "is_polar": false, "nearest_neighbours_Å": {"Tl–S": 2.56, "Tl–Se": 2.71}, "neighbours": {"Tl1": "4 S at 3.22 Å and 2 Se at 3.42 Å [TlS₄Se₂ octahedron, angles 80 to 100°]", "Tl2": "2 S at 2.56 Å and 2 Se at 2.71 Å [TlS₂Se₂ tetrahedron, angles 105 to 117°]", "Tl3": "3 S (1 at 2.93 and 2 at 2.97 Å), 1 Tl at 3.36 Å and 2 Se at 3.54 Å", "Se": "8 Tl (2 at 2.71, 2 at 3.42 and 4 at 3.54 Å, the nearest two 105° apart)", "S": "6 Tl (1 at 2.56 and 5 at 2.93 to 3.22 Å)"}, "lowest_mixture_of_other_formulas": [{"formula": "Tl4S3", "space_group": "P2_1/c", "share_of_atoms": 0.5, "formation_energy_eV_per_atom": -0.371, "structure_is_from": "the Materials Project"}, {"formula": "TlSe", "space_group": "I4/mcm", "share_of_atoms": 0.286, "formation_energy_eV_per_atom": -0.371, "structure_is_from": "the Materials Project"}, {"formula": "Tl2S", "space_group": "P3", "share_of_atoms": 0.214, "formation_energy_eV_per_atom": -0.418, "structure_is_from": "the Materials Project"}], "energy_above_that_mixture_meV_per_atom": 19}, "structure": {"cell": {"a": 4.288, "b": 14.472, "c": 13.226}, "sites": [["Tl", "4a", 0, 0, 0], ["Tl", "4c", 0, 0.4455, 0.25], ["Tl", "8f", 0, 0.2839, 0.6231], ["Se", "4c", 0, 0.0602, 0.25], ["S", "8f", 0, 0.3533, 0.0848]], "relaxed_in": "r²SCAN+rVV10", "before_relaxation": {"source": "a calculated one from the Alexandria database", "space_group": "Cmcm", "cell": {"a": 4.375, "b": 14.793, "c": 13.443}, "sites": [["Tl", "4a", 0, 0, 0], ["Tl", "4c", 0, 0.4471, 0.25], ["Tl", "8f", 0, 0.2799, 0.6212], ["Se", "4c", 0, 0.0601, 0.25], ["S", "8f", 0, 0.3554, 0.0852]]}}, "notes_on_the_results": {"notes": ["The states at the Fermi level are averaged over about 0.1 eV. Its bands overlap so little that this average may be what gives it most of them, so they and the Sommerfeld coefficient are only rough.", "Through its 2 Se and 4 S, Tl1 shares edges with 12 Tl, and corners with 10 Tl (Tl–S/Se–Tl 128 to 169°). Through its 2 Se and 2 S, Tl2 shares edges with 6 Tl, and corners with 12 Tl (Tl–Se/S–Tl 102 to 169°). Through its 2 Se and 3 S, Tl3 shares edges with 9 Tl, and corners with 11 Tl (Tl–S/Se–Tl 101 to 169°).", "No moments survive from a start with parallel spins.", "Any gap is under 0.05 eV, as the valence and conduction bands touch or nearly do.", "With spin–orbit coupling any gap is at most 0.05 eV.", "Its bands, in r²SCAN+rVV10, touch or overlap only slightly, and that functional can close a real gap."], "on_the_method": {"known_error": "On compounds with a large volume per atom in our tests, it missed measured formation enthalpies by 0.06 eV per atom and volumes by 1.7% on average. Its competing phases and elements may have used any of our builds. Put on one zero, their energies agreed within 0.13 meV per atom in nine of ten, but about one magnetic run in fifty ended in another state."}}, "run_times": {"relaxation_and_ground_state": ["The learned potential PET-MAD, first guess at the structure, which DFT may not use (14 atoms): 11 s on 4 vCPUs (AMD EPYC).", "Our DFT code, r²SCAN+rVV10 single point, 3 runs (14 atoms): from 13 s (40 k-points, light settings) to 47 s (40 k-points, spin-polarised, light settings) on 4 vCPUs (Intel Xeon), summing to 92 s.", "Our DFT code, r²SCAN+rVV10 relaxation, 3 runs (14 atoms): from 18 s (81 k-points, 9 steps) to 40 s (240 k-points, 5 steps) on 16 vCPUs (Intel Xeon), summing to 76 s.", "Our DFT code, r²SCAN+rVV10 single point with band energies, 3 runs (14 atoms, 108 k-points): from 10 s (bands at 15 k-points) to 15 s (bands at 130 k-points) on 16 vCPUs, summing to 38 s.", "Our DFT code, r²SCAN+rVV10 single point with density of states (14 atoms, 81 k-points, 648-point k-mesh for the density of states): 35 s on 16 vCPUs (Intel Xeon).", "Our DFT code, r²SCAN+rVV10+SOC single point with density of states (14 atoms, 81 k-points, 648-point k-mesh for the density of states): 9.4 min on 16 vCPUs (Intel Xeon).", "Our DFT code, r²SCAN+rVV10+SOC single point with band energies, 2 runs (14 atoms, 81 k-points): 23 s (bands at 10 k-points) and 37 s (with a search for the band edges over many further k-points) on 16 vCPUs (Intel Xeon).", "Together these used 3.6 vCPU-hours."]}}